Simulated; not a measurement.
{"formula": "KAg2SbS4", "space_group": "I-42m", "property": "relaxed structure and ground state", "method": {"name": "vdW-DF3-opt2", "program": "VASP 6.6.1", "in_general": "The crystal is relaxed with density functional theory in VASP, a plane-wave PAW code, using vdW-DF3-opt2, a nonlocal van der Waals functional, with spin. DFT starts from a learned potential's guess (PET-MAD or PET-OMat) where that lies near the starting structure, and from the starting structure too where the guess goes far. A few collinear magnetic orders are tried wherever a moment survives, and the relaxation keeps the starting symmetry unless such an order lowers it. All this is at 0 K, for perfectly ordered crystals, without zero-point energy, spin–orbit coupling or a Hubbard U. VASP gives the energies, forces and stresses, and our own optimiser moves the atoms and the cell, with the stress corrected for the finite cutoff."}, "values": {"volume_Å3_per_atom": 24.81, "density_g_per_cm3": 4.22, "formation_energy_eV_per_atom": -0.393, "band_gap_eV": 0.07, "least_direct_gap_eV": 0.91, "magnetic_order": "none"}, "structure": {"cell": {"a": 6.86, "c": 8.436}, "sites": [["K", "2a", 0, 0, 0], ["Ag", "4d", 0, 0.5, 0.25], ["Sb", "2b", 0, 0, 0.5], ["S", "8i", 0.2015, 0.2015, 0.3397]], "relaxed_in": "vdW-DF3-opt2", "starting_structure": "a measured one from the Crystallography Open Database", "before_relaxation": {"space_group": "I-42m", "cell": {"a": 6.886, "c": 8.438}, "sites": [["K", "2a", 0, 0, 0], ["Ag", "4d", 0, 0.5, 0.25], ["Sb", "2b", 0, 0, 0.5], ["S", "8i", 0.199, 0.199, 0.342]]}}, "measured": ["Measured at an unlisted temperature: a = 6.886 Å and c = 8.438 Å (Schimek et al., Journal of Solid State Chemistry, 1996; COD 1509659). The relaxed volume is 0.8% smaller. In the measured cell, the relaxed fractional coordinates put every atom within 0.04 Å of its measured place."], "notes_on_the_results": {"notes": ["Relaxed KAg₂SbS₄: space group I-42m, 8 atoms in the primitive cell, 24.81 Å³ per atom, 4.22 g/cm³", "Neighbours: K has 8 S (4 at 3.20 and 4 at 3.47 Å) [KS₈ triangular dodecahedron]. Ag has 4 S at 2.58 Å [AgS₄, with angles of 95 and 146°]. Sb has 4 S at 2.38 Å [SbS₄ tetrahedron]. S has 1 Sb at 2.38 Å, 2 Ag at 2.58 Å and 2 K at 3.20 and 3.47 Å.", "Formation energy: −0.393 eV per atom, from bcc K (space group Im-3m), fcc Ag (space group Fm-3m), rhombohedral Sb (space group R-3m) and orthorhombic S₈ (space group Fddd).", "Magnetism: no moments. No lower state came from starting with parallel spins.", "Band gap (vdW-DF3-opt2): 0.07 eV, indirect, from the zone-boundary point k = (0, 0, 1) to Γ. The least direct gap is 0.91 eV, at the zone-boundary point k = (0, 0, 1). Here k is in the reciprocal axes of the conventional cell."]}, "run_times": {"this_calculation": ["VASP, vdW-DF3-opt2 single point, 5 runs (8 atoms): from 33 s (3×3×3 k-mesh, spin-polarised, light settings) to 1.8 min (6×6×6 k-mesh) on 16 vCPUs, summing to 5.1 min.", "The learned potential PET-OMat, finite-difference Hessian to precondition DFT's relaxation (8 atoms): 9 s on 4 vCPUs (AMD EPYC).", "VASP, vdW-DF3-opt2 relaxation (8 atoms, 75 k-points, 4 steps): 3.2 min on 16 vCPUs (AMD EPYC).", "VASP, vdW-DF3-opt2 single point with band energies (8 atoms, 6×6×6 k-mesh, bands at 65 k-points): 2.7 min on 16 vCPUs (AMD EPYC).", "Together these used 2.9 vCPU-hours."]}}